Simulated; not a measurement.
{"formula": "Nb3Br8", "space_group": "R-3m", "property": "the optical frequencies, with the atoms that move in each", "method": {"name": "lattice dynamics at Γ, starting from the crystal as relaxed in PBE", "program": "our DFT code", "run_in": "PBE", "as_run": ["Our DFT code calculated the vibrations at Γ by perturbation theory in PBE, for the relaxed crystal, in its magnetic order."], "in_general": "The harmonic frequencies at the zone centre of the primitive cell are calculated in the ground state's own method and magnetic order, for a metal or an insulator. They leave out the longitudinal shift, anharmonicity and the rest of the zone, so they can't show that a crystal is stable. Against 15 or more crystals' measurements, r²SCAN's and HSE06's highest frequency was typically 2 or 3% off, more if soft. Our DFT code gives the force constants, or VASP the forces on displaced atoms, from which our own scripts take them. The scripts impose the crystal's symmetry and the acoustic sum rule, and find the modes."}, "notes": ["Our DFT code calculated the vibrations at Γ by perturbation theory in PBE, for the relaxed crystal, in its magnetic order."], "caution": "Some of these results are doubtful; see the notes after them.", "values": {"lowest_optical_vibration_at_Γ_in_cm⁻¹": 6, "highest_vibration_at_Γ_without_the_longitudinal_shift_in_cm⁻¹": 295}, "structure": {"cell": {"a": 7.161, "c": 43.622}, "sites": [["Nb", "18h", 0.1347, 0.8653, 0.4159], ["Br", "6c", 0, 0, 0.2185], ["Br", "6c", 0, 0, 0.3706], ["Br", "18h", 0.1649, 0.8351, 0.9503], ["Br", "18h", 0.1645, 0.8355, 0.5437]], "relaxed_in": "PBE", "starting_structure": "a measured one from the Crystallography Open Database"}, "notes_on_the_results": {"notes": ["Optical vibrations at Γ in cm⁻¹, each with the element that has the largest share of its kinetic energy: 6 (×2, 69% Br), 13 (69% Br), 62 (×2, 99% Br), 62 (×2, 99% Br), 77 (×2, 90% Br), 78 (×2, 90% Br), 85 (73% Br), 85 (73% Br), 111 (97% Br), 111 (97% Br), 111 (×2, 86% Br), 112 (×2, 86% Br), 115 (100% Br), 116 (100% Br), 124 (×2, 90% Br), 124 (×2, 89% Br), 130 (99% Br), 130 (99% Br), 132 (93% Br), 132 (93% Br), 137 (×2, 93% Br), 137 (×2, 93% Br), 150 (×2, 88% Br), 150 (×2, 87% Br), 160 (96% Br), 160 (96% Br), 168 (×2, 93% Br), 168 (×2, 93% Br), 185 (86% Br), 188 (87% Br), 192 (×2, 61% Nb), 192 (×2, 61% Nb), 206 (72% Nb), 206 (72% Nb), 236 (×2, 78% Nb), 236 (×2, 78% Nb), 261 (82% Nb), 262 (82% Nb), 268 (×2, 69% Nb), 269 (×2, 69% Nb), 291 (61% Nb), 295 (60% Nb). In a polar crystal these are the transverse frequencies.", "The lowest frequency is too near zero to tell whether the crystal would distort, since for such a vibration a real one under 20 cm⁻¹ can't be told from an imaginary one.", "Each element's frequency in cm⁻¹, if one of its atoms moved in every primitive cell, all in step, with the other atoms held, as a root mean square over sites and directions: Nb 211 and Br 140. The root mean square of all the frequencies at Γ, with the three acoustic ones as zero, is 162 cm⁻¹."], "on_the_method": {"caveats": ["The lowest frequency is too near zero to tell whether the crystal would distort, since for such a vibration a real one under 20 cm⁻¹ can't be told from an imaginary one."]}}, "run_times": {"this_calculation": ["Our DFT code, PBE DFPT Γ-point phonons with their ground state (22 atoms, 64 k-points, spin-polarised): 60 min on 16 vCPUs (AMD EPYC).", "Our DFT code, PBE DFPT Γ-point phonons with their ground state (22 atoms, 338 k-points, spin-polarised): 6.2 h on 32 vCPUs (Intel Xeon).", "Together these used 215 vCPU-hours."]}}